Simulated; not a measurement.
{"formula": "Ta2NiS5", "space_group": "Cmcm", "property": "relaxed structure and ground state", "method": {"name": "revPBE", "program": "dft", "in_general": "The crystal is relaxed with density functional theory in a plane-wave PAW code, using revPBE, a GGA functional, with spin. DFT starts from a learned potential's guess (PET-MAD or PET-OMat) where that lies near the starting structure, and from the starting structure too where the guess goes far. A few collinear magnetic orders are tried wherever a moment survives, and the relaxation keeps the starting symmetry unless such an order lowers it. All this is at 0 K, for perfectly ordered crystals, without zero-point energy, spin–orbit coupling, a Hubbard U or long-range dispersion forces."}, "caution": "Some of these results are doubtful; see the notes after them.", "values": {"volume_Å3_per_atom": 28.61, "density_g_per_cm3": 4.21, "formation_energy_eV_per_atom": -0.904, "band_gap_eV": 0.0, "magnetic_order": "none"}, "structure": {"cell": {"a": 3.455, "b": 17.326, "c": 15.297}, "sites": [["Ni", "4c", 0, 0.2113, 0.25], ["Ta", "8f", 0, 0.2714, 0.6085], ["S", "4c", 0, 0.7965, 0.25], ["S", "8f", 0, 0.1312, 0.1351], ["S", "8f", 0, 0.3209, 0.0505]], "relaxed_in": "revPBE", "starting_structure": "a calculated one from the Materials Project", "before_relaxation": {"space_group": "Cmcm", "cell": {"a": 3.43, "b": 12.67, "c": 15.162}, "sites": [["Ni", "4c", 0, 0.1992, 0.25], ["Ta", "8f", 0, 0.2782, 0.609], ["S", "4c", 0, 0.8138, 0.25], ["S", "8f", 0, 0.0904, 0.1361], ["S", "8f", 0, 0.3467, 0.0501]]}}, "notes_on_the_results": {"notes": ["Relaxed Ta₂NiS₅: space group Cmcm, 16 atoms in the primitive cell, 28.61 Å³ per atom, 4.21 g/cm³", "Neighbours: Ni has 4 S (2 at 2.24 and 2 at 2.27 Å) and 4 Ta at 2.79 Å [NiS₄ tetrahedron, angles 99 to 114°]. Ta has 6 S at 2.45 to 2.58 Å and 2 Ni at 2.79 Å [TaS₆ octahedron, angles 83 to 101°]. S1 has 2 Ni at 2.27 Å and 2 Ta at 2.46 Å. S2 has 1 Ni at 2.24 Å and 2 Ta at 2.45 Å. S3 has 3 Ta (2 at 2.52 and 1 at 2.58 Å). The shortest Ni–Ni distance is 3.45 Å and Ta–Ta 3.45 Å.", "The strongest bonds, judged by their lengths, form layers, and the shortest contact between those is S–S at 5.79 Å.", "DFT ends in this structure from a learned potential's guess, which lay near the starting structure.", "Formation energy: −0.904 eV per atom, from ferromagnetic fcc Ni (space group Fm-3m), bcc Ta (space group Im-3m) and orthorhombic S₈ (space group Fddd).", "Magnetism: no moments. No lower state came from starting with parallel or opposed spins.", "Band gap (revPBE): none, or under 0.05 eV, as the valence and conduction bands touch or nearly do. The density of states at the Fermi level, averaged over about 0.1 eV, is 0.17 per eV per atom."], "on_the_method": {"caveats": ["Its layers, chains or molecules are all but unbound in this functional, so its volume probably depends on where the relaxation stopped."]}}, "run_times": {"this_calculation": ["revPBE single point, 7 runs (16 atoms): from 11 s (40 k-points, spin-polarised) to 36 s (80 k-points, spin-polarised, light settings) on 4 vCPUs (AMD EPYC), summing to 2.2 min.", "revPBE single point, 2 runs (32 atoms, 40 k-points, spin-polarised, light settings): 15 to 26 s each on 16 vCPUs (AMD EPYC).", "revPBE relaxation, 3 runs (16 atoms): from 14 s (240 k-points, 2 steps) to 45 s (225 k-points, 12 steps) on 16 vCPUs (Intel Xeon), summing to 75 s.", "revPBE single point with band energies, 3 runs (16 atoms, 144 k-points): from 7 s (bands at 49 k-points) to 12 s (bands at 124 k-points) on 16 vCPUs, summing to 30 s.", "Together these used 48 vCPU-minutes."]}}